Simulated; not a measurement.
{"formula": "Y2O3", "space_group": "Pnma", "property": "point defect", "of": {"defect": "Ca on Y's site", "site": ["Y", "4c", 0.1822, 0.25, 0.198]}, "method": {"name": "HSE06 supercell at one k-point, with the atoms held where r²SCAN left them after a search in PBEsol, and corrected for its size", "program": "VASP 6.6.1, with our DFT code for the band gap and the permittivities, and pydefect 0.10.1 for the correction", "known_error": "Only two deep acceptors' levels were checked, which were 0.06 and 0.13 eV deeper than measured; it binds localised holes less deeply than our study in r²SCAN, by up to 2 eV in the widest gaps."}, "notes": ["This Ca has no valence electron left to give once the defect's charge is −1, so at +1 the further holes are on the host's atoms. Only the nearest neighbours are listed, so longer bonds may be left out.", "The remaining notes are on the crystal's structure and ground state.", "The gap in r²SCAN is typically 20 to 30% too narrow, by our tests."], "caution": "Some of these results are doubtful; see the notes after them.", "structure": {"cell": {"a": 5.975, "b": 3.315, "c": 12.926}, "sites": [["Y", "4c", 0.1822, 0.25, 0.198], ["Y", "4c", 0.2594, 0.25, 0.9492], ["O", "4c", 0.0255, 0.25, 0.3916], ["O", "4c", 0.1287, 0.25, 0.7806], ["O", "4c", 0.3614, 0.25, 0.5631]], "relaxed_in": "r²SCAN", "starting_structure": "a calculated one from the Materials Cloud three-dimensional crystals database, as copied in the data set Massive Atomic Diversity"}, "values": {"host_band_gap_eV": 4.28, "stable_charges": [1, -1], "transition_levels": [{"charges": "+1/-1", "above_valence_band_eV": 0.77, "below_conduction_band_eV": 3.51}]}, "ground_state": {"method": "r²SCAN", "program": "our DFT code", "energy_above_hull_meV_per_atom": 101, "magnetic_order": "none"}, "notes_on_the_results": {"notes": ["Charges from +1 to −1 were calculated, in a supercell of 120 atoms whose images lie 11.6 Å apart. There, at one mean-value k-point, away from Γ, VASP relaxed ten defect structures with PBEsol, and then, with r²SCAN, the best at each charge that the defect held. A relaxation stops, often at its first step in the second functional, once it is predicted to gain under 4 meV more in the first or 8 meV in the second, and that gain is counted. One that runs out of steps may have up to 50 meV left. The size correction (after Kumagai and Oba) uses a static permittivity of 20 to 31 by axis. Of two sites it is on the one that is lowest at a charge of −1, by 0.35 eV in PBEsol. Its other charges were started only there, and on another site its levels may differ.", "VASP then ran HSE06 on three of the defect's structures and on the perfect cell, with the atoms held. Those are the states that were stable in r²SCAN or might become so, and the hybrid hasn't tested any other charge. The valence-band top is the perfect cell's highest level, moved by r²SCAN's step from its k-point to the true top, and the gap of 4.3 eV is HSE06's by our DFT code.", "As the Fermi level rises through the gap, the defect's charge goes from +1 to −1. (+1/−1) lies 0.77 eV above the valence-band top and 3.51 eV below the conduction-band bottom. It takes more than one electron at once (negative U), and there the charge 0 lies 0.16 eV higher.", "Counting from the valence-band top, the study from r²SCAN's energies, in the same gap, has (+1/0) unsettled at 0.49 eV; (0/−1) at 0.87 eV. That study's energy at a charge of 0 isn't plain r²SCAN's, whose self-interaction tends to spread a carrier. The trapped hole's energy is taken from its orbital, as calculated in the same structure without that carrier.", "At a charge of −1, it has 8 O at 2.34 to 2.79 Å, where Y had 8 O at 2.27 to 2.67 Å. At a charge of +1, it has 8 O at 2.33 to 2.79 Å, where Y had 8 O at 2.27 to 2.67 Å, and two O have formed a bond of 1.53 Å.", "At a charge of +1, HSE06 leaves a force of 1.0 eV/Å, net of any in the perfect cell, on an atom, so that state might gain up to some tenths of an eV by relaxing. With self-interaction taken out, the study in r²SCAN traps a hole 0.87 eV from the valence-band top, at a charge of 0. Methods can differ by half an eV or more on such a carrier, even on one structure.", "HSE06 often makes so wide a gap too narrow, by a few tenths of an eV or, in the widest, by over 2 eV, so levels may lie further from one edge or both than is given, and one just inside the true gap may be missed.", "The remaining notes are on the crystal's structure and ground state.", "The crystal lies 101 meV per atom above another structure of this formula, a measured one (COD 1513300) in space group Ia-3."]}, "run_times": {"this_property": ["Our DFT code, r²SCAN single point (20 atoms, 36 k-points): 11 s on 4 vCPUs (AMD EPYC).", "Our DFT code, HSE06 single point with band energies (20 atoms, 24 k-points, bands at 2 k-points): 54 s on 16 vCPUs (AMD EPYC).", "Our DFT code, r²SCAN single point with band energies (20 atoms, 135 k-points, bands at 4 k-points): 18 s on 4 vCPUs (AMD EPYC).", "Our DFT code, r²SCAN DFPT Γ-point phonons, permittivity and Born charges with their ground state (20 atoms, 36 k-points, further k-points of its own for the field's response): 48 s on 16 vCPUs (AMD EPYC).", "pydefect, finite-size charge corrections, 20 runs: 2 to 6 s each on 4 vCPUs (AMD EPYC), summing to 57 s.", "Its runs, timed or not, include those on the perfect crystal, and the semilocal search for the defect's structures."]}}